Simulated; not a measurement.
{"formula": "Sb2S3", "space_group": "P-1", "property": "Seebeck coefficient against doping and temperature", "of": {"carriers": "electrons"}, "method": {"name": "Boltzmann equation at a constant relaxation time, on r²SCAN's bands with spin–orbit coupling and without rVV10", "program": "The DFT code and BoltzTraP2 26.3.1", "known_error": "In our only tests with gaps over 1 eV in r²SCAN, on three oxides and TiCoSb, whose gaps reach 2.2 eV, it fell short of all 14 measured coefficients, typically by a third. Our checks add no k-points between the lines that a note describes, so a value can occasionally be off by several times what they show, above all where many bands cross near an edge, as in a supercell."}, "notes": ["Each mass is that of one parabolic band with as many electrons and the same conductivity or Seebeck coefficient.", "The values without an axis are for grains of all orientations side by side. In so low a symmetry the axes are the conductivity's principal ones, which are found anew at each doping and temperature.", "While one sign of carrier conducts, the coefficient depends on how the relaxation time changes with energy, and not on its length. The second set of values has scattering in proportion to the density of states, which in doped crystals missed measurements by more, nearly always falling short, and sometimes had the wrong sign.", "The highest power factor is sought among the dopings of 10¹⁷ to 10²¹ per cm³ that give the coefficient the carriers' own sign, and leave the Fermi level within 0.5 eV of the gap.", "Doping only moves the Fermi level in the static crystal's bands, which is crude at 10²¹ per cm³. Phonon drag and polarons are left out, and whether the crystal can be so doped or so heated isn't calculated.", "The remaining notes are on the crystal's structure and ground state.", "The gap in r²SCAN+rVV10 is typically 20 to 30% too narrow, by our tests."], "caution": "The crystal's structure or ground state is in some doubt; see the notes after the results.", "structure": {"cell": {"a": 6.211, "b": 8.804, "c": 10.501, "alpha": 100.19, "beta": 97.85, "gamma": 89.09}, "sites": [["Sb", "2i", 0.0624, 0.1378, 0.1507], ["Sb", "2i", 0.1632, 0.8184, 0.3454], ["Sb", "2i", 0.42, 0.6965, 0.6632], ["Sb", "2i", 0.3882, 0.3664, 0.8343], ["S", "2i", 0.0593, 0.0904, 0.3766], ["S", "2i", 0.0383, 0.27, 0.8752], ["S", "2i", 0.2321, 0.394, 0.2366], ["S", "2i", 0.2777, 0.4308, 0.6141], ["S", "2i", 0.3106, 0.7678, 0.8841], ["S", "2i", 0.4879, 0.892, 0.2608]], "relaxed_in": "r²SCAN+rVV10", "starting_structure": "a guess, made by putting other elements into another crystal's structure, and relaxing or resizing it with learned potentials"}, "values": {"net_doping_per_cm3": [1e+18, 1e+19, 1e+20, 1e+21], "seebeck_coefficient_microvolt_per_K": {"300 K": [-470, -275, -111, -36], "600 K": [-577, -380, -198, -70], "900 K": [-648, -450, -260, -102]}, "seebeck_coefficient_with_scattering_by_density_of_states_microvolt_per_K": {"300 K": [-416, -223, -59, 36], "600 K": [-503, -306, -118, 26], "900 K": [-564, -367, -173, -6]}, "seebeck_coefficient_by_axis_microvolt_per_K": {"best conducting": {"300 K": [-468, -274, -109, -25], "600 K": [-570, -373, -189, -56], "900 K": [-636, -438, -247, -87]}, "second": {"300 K": [-474, -280, -117, -43], "600 K": [-588, -392, -210, -79], "900 K": [-661, -464, -273, -113]}, "third": {"300 K": [-468, -273, -108, -82], "600 K": [-602, -407, -233, -121], "900 K": [-698, -500, -312, -152]}}, "conductivity_over_relaxation_time_1e18_per_ohm_m_s": {"300 K": [0.048, 0.47, 4.3, 22], "600 K": [0.037, 0.37, 3.3, 18], "900 K": [0.026, 0.26, 2.4, 15]}, "conductivity_over_relaxation_time_by_axis_1e18_per_ohm_m_s": {"best conducting": {"300 K": [0.097, 0.96, 8.7, 39], "600 K": [0.074, 0.73, 6.6, 32], "900 K": [0.049, 0.49, 4.5, 26]}, "second": {"300 K": [0.036, 0.36, 3.4, 21], "600 K": [0.03, 0.3, 2.8, 17], "900 K": [0.022, 0.22, 2.1, 14]}, "third": {"300 K": [0.009, 0.089, 0.78, 6.2], "600 K": [0.0074, 0.074, 0.69, 5.6], "900 K": [0.0062, 0.062, 0.6, 5.0]}}, "undoped_seebeck_coefficient_microvolt_per_K": {"900 K": -426}, "undoped_seebeck_coefficient_with_scattering_by_density_of_states_microvolt_per_K": {"900 K": -816}, "undoped_seebeck_coefficient_by_axis_microvolt_per_K": {"best conducting": {"900 K": -793}, "second": {"900 K": -110}, "third": {"900 K": 166}}, "undoped_conductivity_over_relaxation_time_1e18_per_ohm_m_s": {"900 K": 4e-05}, "undoped_conductivity_over_relaxation_time_by_axis_1e18_per_ohm_m_s": {"best conducting": {"900 K": 6.2e-05}, "second": {"900 K": 4.2e-05}, "third": {"900 K": 1.6e-05}}, "undoped_carriers_of_each_sign_per_cm3": {"900 K": 1000000000000000.0}, "fermi_level_above_the_conduction_band_bottom_eV": {"300 K": [-0.08, -0.01, 0.08, 0.25], "600 K": [-0.22, -0.1, 0.04, 0.23], "900 K": [-0.4, -0.22, -0.04, 0.19]}, "conductivity_mass_in_electron_masses": {"300 K": [0.59, 0.6, 0.66, 1.3], "600 K": [0.76, 0.76, 0.84, 1.6], "900 K": [1.1, 1.1, 1.2, 1.9]}, "seebeck_mass_in_electron_masses": {"300 K": [0.83, 0.83, 0.88, 1.2], "600 K": [0.96, 0.96, 1.0, 1.2], "900 K": [1.1, 1.1, 1.1, 1.2]}, "highest_power_factor_over_relaxation_time_1e10_W_per_m_K2_s": {"300 K": 5.3, "600 K": 14, "900 K": 20}, "doping_at_that_power_factor_per_cm3": {"300 K": 7e+19, "600 K": 2e+20, "900 K": 3e+20}, "seebeck_coefficient_at_that_power_factor_microvolt_per_K": {"300 K": -131, "600 K": -148, "900 K": -169}, "gap_of_these_bands_eV": 1.94}, "ground_state": {"method": "r²SCAN+rVV10", "program": "dft", "energy_above_hull_meV_per_atom": 39, "magnetic_order": "none"}, "notes_on_the_results": {"notes": ["The bands have a gap of 1.94 eV, against a gap of 1.97 eV without spin–orbit coupling.", "Within 0.3 eV of their bottom, the conduction bands have minima at the zone-boundary point k = (0.5, −0.5, 0) (one valley). Here k is in the reciprocal axes of the conventional cell. Valleys with a barrier of under 15 meV between them count as one. Where two bands cross, the interpolation can make the crossing look like a valley.", "The sums count the calculated bands' states within 1.2 eV of the band edges, with BoltzTraP2's limit on the Fermi function's argument (fd._FD_XMAX) set to 60. For the second set, our script finds the mean squared velocity at each energy in bins of 0.005 meV, on up to eight randomly shifted k-meshes.", "BoltzTraP2 interpolated the bands from 969 k-points that symmetry leaves distinct, and misses further points near the edges by about 1 meV. The crystal's lattice planes lie up to 10.2 Å apart, so each k-point near a band edge was put on a line of 12 across the zone, at right angles to those planes. As a check, the sums were repeated with lines of half as many, and with a Fourier series that is smoother from one line to the next, each time with other random shifts. That changes the given tables of Seebeck coefficients and conductivities by 3% or less, with a coefficient's size taken as at least 86 μV/K and at most 500.", "The undoped values hang on the gap, and the coefficient above all on the assumption that electrons and holes have the same relaxation time. At 900 K they hold only for a perfect crystal, since a real one's defects can outnumber so few carriers. At 300 and 600 K so few carriers cross the gap that they aren't given.", "The remaining notes are on the crystal's structure and ground state.", "The crystal lies 39 meV per atom above another structure of this formula, one from the Materials Project in space group Pnma, whose strongest bonds, judged by their lengths, form chains."]}, "run_times": {"this_property": ["r²SCAN single point (20 atoms, 24 k-points): 18 s on 4 vCPUs (AMD EPYC).", "r²SCAN single point (20 atoms, 72 k-points): 14 s on 16 vCPUs (AMD EPYC).", "r²SCAN single point with band energies, 3 runs (20 atoms, 24 k-points): from 9 s (bands at 15 k-points) to 14 s (bands at 45 k-points) on 16 vCPUs (AMD EPYC), summing to 36 s.", "r²SCAN+SOC single point with band energies, 4 runs (20 atoms, 24 k-points): from 40 s (bands at 37 k-points) to 89 s (bands at 111 k-points) on 16 vCPUs (AMD EPYC), summing to 5.0 min.", "r²SCAN+SOC single point with band energies, 4 runs (20 atoms, 24 k-points): from 2.9 min to 7.1 min (both of those: bands at 162 k-points) on 16 vCPUs (Intel Xeon), summing to 19 min.", "BoltzTraP2, band interpolation and Boltzmann transport, 3 runs (20 atoms, 19 bands): from 10 s to 15 s (both of those: 969 irreducible k-points) on 4 vCPUs (AMD EPYC), summing to 39 s.", "BoltzTraP2, band interpolation and search for valleys (20 atoms, 19 bands, 328 irreducible k-points): 3 s on 4 vCPUs (AMD EPYC).", "Together these used 6.6 vCPU-hours."]}}